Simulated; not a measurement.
{"formula": "Cd3TeSe2", "space_group": "Fdd2", "property": "band gap", "method": {"name": "HSE06, without phonons or spin–orbit coupling, but for the values that name the coupling", "program": "dft", "known_error": "In our tests on 150 semiconductors to which it gave 1 to 4 eV, HSE06 missed the measured gap by 0.3 eV on average, and was up to about 1 eV too narrow in ionic ones."}, "notes": ["The change that spin–orbit coupling makes to the gap is from HSE06 made self-consistent with it.", "HSE06's band edges weren't searched for again with the coupling, so its gap with that may really be narrower.", "In our tests on 16 gaps under 4 eV, HSE06 with the coupling was 0.2 eV narrower than measured on average, and it can be 1 eV narrower in an ionic crystal."], "caution": "The crystal's structure or ground state is in some doubt; see the notes after the results.", "values": {"band_gap_eV": 1.44, "gap_type": "direct", "valence_top_at": "Γ", "conduction_bottom_at": "Γ", "least_direct_gap_eV": 1.44, "band_gap_with_spin_orbit_eV": 1.25, "least_direct_gap_with_spin_orbit_eV": 1.25}, "structure": {"cell": {"a": 8.821, "b": 26.462, "c": 12.468}, "sites": [["Cd", "16b", 0.0005, 0.2442, 0], ["Cd", "16b", 0.0106, 0.0804, 0.5064], ["Cd", "16b", 0.0111, 0.418, 0.5096], ["Te", "16b", 0.0012, 0.3309, 0.1297], ["Se", "8a", 0, 0, 0.1314], ["Se", "8a", 0, 0, 0.6313], ["Se", "16b", 0.0002, 0.1649, 0.13]], "relaxed_in": "r²SCAN+rVV10", "starting_structure": "a calculated one from the Alexandria database"}, "ground_state": {"method": "r²SCAN+rVV10", "program": "dft", "energy_above_hull_meV_per_atom": 8, "band_gap_eV": 0.99, "band_gap_with_spin_orbit_eV": 0.83, "magnetic_order": "none"}, "notes_on_the_results": {"notes": ["The remaining notes are on the crystal's structure and ground state.", "The ground state's band edges weren't searched for again with spin–orbit coupling, so its gap with that may be too wide."]}, "run_times": {"this_property": ["HSE06 single point with band energies (24 atoms, 25 k-points, bands at 2 k-points): 80 s on 32 vCPUs (AMD EPYC).", "HSE06 single point (24 atoms, 9 k-points): 55 s on 16 vCPUs (Intel Xeon).", "HSE06+SOC single point (24 atoms, 9 k-points): 3.6 min on 32 vCPUs (AMD EPYC).", "Together these used 2.9 vCPU-hours."]}}